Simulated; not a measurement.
{"formula": "SrCu2Sb2", "space_group": "P4/nmm", "property": "Seebeck coefficient against doping and temperature", "of": {"carriers": "electrons"}, "method": {"name": "Boltzmann equation at a constant relaxation time, on HSE06's bands with spin–orbit coupling, as our own script fitted them to its levels and r²SCAN's", "program": "The DFT code and BoltzTraP2 26.3.1", "known_error": "In our tests on five undoped semimetals at 300 K, it had the wrong sign in two, and missed the measured coefficients by 8 to 79 μV/K, while it gave another, Fe₂VAl, a false gap of about 1 eV. In later tests with the DFT code on ScAs and WSi₂, whose bands overlap by over 1 eV, it had the right signs, and missed their small coefficients by up to 7 μV/K. Our only test on a doped crystal whose bands overlap by over 0.1 eV in r²SCAN was Cu₃SbSe₄, which is really a semiconductor, and there it missed measured coefficients by up to 370 μV/K."}, "notes": ["Each mass is that of one parabolic band with as many electrons and the same conductivity or Seebeck coefficient. Those are of the electrons alone, and count the undoped crystal's own among them.", "The values without an axis are for grains of all orientations side by side.", "While one sign of carrier conducts, the coefficient depends on how the relaxation time changes with energy, and not on its length. The second set of values has scattering in proportion to the density of states, which in doped crystals missed measurements by more, nearly always falling short, and sometimes had the wrong sign. Among undoped semimetals it had the measured sign in CoSi, NbP, NbAs, TaAs and ScAs, but on r²SCAN's bands not in Fe₂VAl.", "Doping only moves the Fermi level in the static crystal's bands, which is crude at 10²¹ per cm³. Phonon drag and polarons are left out, and whether the crystal can be so doped or so heated isn't calculated."], "caution": "Some of these results are doubtful; see the notes after them.", "structure": {"origin_choice": 2, "cell": {"a": 4.557, "c": 10.802}, "sites": [["Sr", "2c", 0.25, 0.25, 0.2372], ["Cu", "2a", 0.75, 0.25, 0], ["Cu", "2c", 0.25, 0.25, 0.6328], ["Sb", "2b", 0.75, 0.25, 0.5], ["Sb", "2c", 0.25, 0.25, 0.8707]], "relaxed_in": "r²SCAN", "starting_structure": "a calculated one from the Materials Project"}, "values": {"seebeck_coefficient_microvolt_per_K": null}, "ground_state": {"method": "r²SCAN", "program": "dft", "energy_above_hull_meV_per_atom": 0, "magnetic_order": "none"}, "notes_on_the_results": {"notes": ["The fit to HSE06's levels misses by more than our check allows. The interpolation misses further points by about 17 meV, which is more than our check allows. So the figures are only a guide, and aren't counted as this crystal's values.", "The bands are r²SCAN's, corrected by a fit to HSE06's own levels at 60 k-points. Near the edges the fit misses a point that is left out of it by about 76 meV, on average.", "The bands have an overlap of 1.55 eV, against an overlap of 1.28 eV in r²SCAN with spin–orbit coupling. A narrow gap or an overlap can change much with the method, and these results with it. HSE06 was made self-consistent on a thin k-mesh, which can widen a narrow gap by about 0.05 eV.", "Within 0.3 eV of their bottom, the conduction bands have minima at a point near k = (0.46, 0, 0) (4 valleys), at a point near k = (0.21, 0.2, 0.5) (4 valleys, 0.19 eV higher) and at a point near k = (0.26, 0.17, 0.08) (4 valleys, 0.26 eV higher). Here k is in the reciprocal axes of the conventional cell. Near the valence band's top the fit misses one of HSE06's own levels by 227 meV. Valleys with a barrier of under 15 meV between them count as one.", "BoltzTraP2 interpolated the bands from 655 k-points that symmetry leaves distinct, and misses further points in and around the overlap by about 17 meV.", "If the real crystal has a gap, even HSE06 may leave it too narrow or closed, since the structure was relaxed without one, which can move the bonds that set it.", "The undoped crystal's own electrons and holes change the coefficient by 10 μV/K or more up to 10²¹ per cm³ at 300 K, up to 10²¹ at 600 K and up to 10²¹ at 900 K, and the second set's often at heavier doping and lower temperature too. Those values hang on the overlap, and on giving electrons and holes the same relaxation time.", "The undoped values hang on the overlap, and the coefficient above all on the assumption that electrons and holes have the same relaxation time.", "The highest power factor is sought among the dopings of 10¹⁷ to 10²¹ per cm³ that give the coefficient the carriers' own sign, and leave the Fermi level within 0.5 eV of the overlap. At 600 and 900 K it is still rising at one of those limits. At 300, 600 and 900 K its coefficient is under 100 μV/K in size, so the carriers' own conduction of heat would leave a poor thermoelectric.", "The remaining notes are on the crystal's structure and ground state.", "Learned potentials relaxed some other structures of this formula and put them higher, and DFT didn't calculate them, so one may still be lower."]}, "run_times": {"this_property": ["r²SCAN+SOC single point with band energies, 12 runs (10 atoms, 256 k-points): from 18 s (bands at 6 k-points) to 55 s (bands at 85 k-points) on 16 vCPUs (AMD EPYC), summing to 7.7 min.", "Gaussian-process model of a hybrid's correction to the bands, 5 runs: 1 to 2 s each on 4 vCPUs (AMD EPYC), summing to 9 s.", "HSE06+SOC single point with band energies, 4 runs (10 atoms, 16 k-points, light settings): from 9.9 min (bands at 12 k-points) to 16 min (bands at 18 k-points) on 16 vCPUs (AMD EPYC), summing to 49 min.", "BoltzTraP2, band interpolation and Boltzmann transport (10 atoms, 11 bands, 655 irreducible k-points): 16 s on 4 vCPUs (AMD EPYC).", "BoltzTraP2, band interpolation and search for valleys (10 atoms, 11 bands, 655 irreducible k-points): 13 s on 4 vCPUs (AMD EPYC).", "Together these used 15 vCPU-hours."]}}